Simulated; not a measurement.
{"title": "Co-reactant's ligand exchange, on α-cristobalite SiO₂(101) with 4.9 single silanols per nm²: first SiH₃(NiPr₂) binds at O–H and loses NiPr₂ as HNiPr₂; and in this step HCOOH replaces the grafted group's H with O₂CH, releasing H₂", "sort": "co-reactant's ligand exchange", "process": "Steps of this sort occur in a co-reactant's half-cycle of atomic layer deposition. These molecules and this surface are one of many combinations that were calculated for comparison, and need not be a working process.", "equation": "O–SiH₃* + HCOOH → O–SiH₂(O₂CH)* + H₂", "notation": "A star marks what is bound to the surface. The atoms before a grafted atom count the surface's hydrogens that its ligands have taken, and it may be bonded to more. NiPr₂ is diisopropylamido.", "surface": "α-cristobalite SiO₂(101) with 4.9 single silanols per nm², carrying the product of O–H* + SiH₃(NiPr₂) → O–SiH₃* + HNiPr₂. Its Si atom is bonded to one O of the face's own", "molecules": ["SiH₃(NiPr₂), (diisopropylamino)silane (DIPAS)", "HCOOH, formic acid", "H₂, hydrogen"], "series": [{"series": "on α-cristobalite SiO₂(101) with 4.9 single silanols per nm²: first SiH₃(NiPr₂) binds at O–H and loses NiPr₂ as HNiPr₂; and in this step HY replaces the grafted group's H with Y, releasing H₂", "what_changes": "the molecule HY", "here": "HCOOH"}], "method": {"slab": "The slab was cut from the bulk crystal, with two sheets of tetrahedra. Its lowest layers are held at the bulk's places, and their cut bonds are capped with H. Its top was annealed with the learned potential PET-MAD-S 1.6, and r²SCAN+rVV10 then chose among several forms. The cell has r²SCAN+rVV10's own lattice constants. For this record DFT relaxed all but the 40 held atoms of the slab's 115 (Si₃₃H₁₈O₆₄), in a periodic cell of 12.86 by 12.86 Å at 99° (1.63 nm²) that is 25 Å high. Any DFT that went into making the slab beforehand, as for its lattice constants, was done in our DFT code, another plane-wave PAW code.", "dft": "Plane-wave PAW DFT in VASP 6.6.1, with a cutoff of 500 eV, the Γ point alone, Gaussian smearing of 0.01 eV and a dipole correction. Each gas is one molecule in a box, at the same cutoff. The PAW datasets are VASP's C_GW_new, H_GW, O_GW_new and Si, whose projectors are applied in real space on slabs. Structures were converged on r²SCAN+rVV10's own forces, to 0.03 eV/Å unless a doubt says otherwise, by our optimiser, in which a learned potential only chooses the next point. Each energy is then a single point from a fresh start, with its total moment held at a whole number. Where a closed shell on a slab had orbitals that polarise easily, or a narrow gap, a start with opposed moments was tried too, and a triplet if that won, if the gap was narrow or, in r²SCAN+rVV10, if one atom had filled and empty levels close together. A molecule with a small gap was tried at other total moments. Other methods began from r²SCAN+rVV10's moments, and on a slab kept an open shell's total. The lowest state is given, and that search can miss a lower one. The values in HSE06-D3(BJ), rev-vdW-DF2 and RPBE are such single points on r²SCAN+rVV10's structures, and not those methods' own minima or saddles. RPBE has no dispersion term, so can put a state that dispersion binds, as it does a large adsorbed molecule, far too high. Short launches in RPBE start each run, seed its spins, and print the charges of r²SCAN+rVV10's orbitals, which they then hold still. Their energies and forces, of which VASP can warn, aren't used.", "search": "Paths were searched with the potential PET-MAD (PET-MAD-S 1.6, learned from r²SCAN without spin), with D3(BJ) added. From 6 choices of reacting atoms it relaxed 224 poses with the bonds half made, tried to climb from 32 of them to saddles, and drove the bonds from 20 other starts, and found 51 paths, repeats included. The choices were of these sorts: at the grafted Si, with the molecule's hydrogen going straight to the H; at the grafted Si, with the acid's other oxygen binding. A second learned potential made 184 further searches for saddles and relaxed 200 poses of the adsorbed gas. 9 of the lowest paths were then tried in DFT. The record gives one that runs downhill from the gas if there is one, and otherwise the lowest, preferring those without side reactions. Each saddle has a negative curvature in DFT, and was followed down on both sides. A lower path, or another reaction altogether, may exist. Any barrier between the gas and the path's start wasn't searched for in DFT.", "clusters": "A value “on a cluster” is the slab's in HSE06-D3(BJ), plus the named method's less HSE06-D3(BJ)'s on CH6O3Si, which is cut from each structure around the reacting atoms, with H on its 1 cut bonds. A gas is its own cluster. Those runs are PySCF's, all-electron and scalar-relativistic (X2C), with density fitting and no counterpoise correction. The functionals are in x2c-TZVPPall with added diffuse functions, and the VV10 and rVV10 terms are evaluated on densities that were converged without them. CCSD(T) is on restricted Hartree–Fock orbitals in x2c-TZVPPall, with a frozen core, and without the empty natural orbitals that MP2 and HSE06 hardly fill. MP2 adds those orbitals and the step to x2c-QZVPPall with diffuse functions, without extrapolating. Whatever the cluster leaves out, such as most of a molecule's binding by dispersion, stays the hybrid's. As a test of the cut, the change from r²SCAN+rVV10 to HSE06-D3(BJ) in the barrier differs by 0.04 eV between cluster and slab, or 4% of that value. In six other cases, ωB97M-V's values on a cluster lay a mean 0.07 eV (6%) from its values on the whole slab in our DFT code, mostly binding more, and 0.19 eV (25%) for one adsorption.", "zero_point_terms": "They are harmonic, from the vibrations of 10 atoms at and around the reacting bonds, with all the others held. Each is for r²SCAN+rVV10's own states, and needn't suit a method whose value is between others. DFT's are from central differences of 0.03 Å, which soften the turning of an X–H, so that a free H₂'s or HF's reads up to about 200i cm⁻¹. "}, "known_errors": ["This sort of step missed our check against measurements. Against 4 measured apparent activation energies, of silanes with silica's OH and of water with Al–CH₃, with zero-point terms added, r²SCAN+rVV10 was off by 0.27 eV on average (31% of their mean size), and too low in 2. On the same structures the error was 0.26 eV (30%) in HSE06-D3(BJ), 0.28 eV (33%) in rev-vdW-DF2, 0.48 eV (56%) in RPBE. Of 5 differences over 0.3 eV between those cases, r²SCAN+rVV10 had the right sign in 3, and was off by 0.45 eV (55%) on average. One reference was measured in supercritical CO₂, and one is our slope through two measured rates. No barrier of a metal precursor, or on a nitride, was checked. As a rough test of energies, one molecule's ligand exchanges in r²SCAN+rVV10 released this share of a whole cycle's measured heat, which includes the film's condensation: 72% for Al₂O₃. These checks, and any counts of repeated searches, are from calculations in our DFT code, another code. On our DFT code's structures for 81 cases, VASP's barriers and energies differed from that code's by a mean 0.016 eV in r²SCAN+rVV10 (1.4% of their mean size), by 0.009 eV or less in HSE06-D3(BJ) and RPBE (under 1%), and by 0.031 eV in rev-vdW-DF2 (3%). In the 38 quickest of 64 cases that were repeated whole, r²SCAN+rVV10's values differed by a median 0.013 eV (1%). But three of those searches ended with another path or site, and had values up to fourfold, or 1.5 eV, apart.", "In 97 random steps of this kind, searched with one potential, a second search with twice the tries found a path more than 0.1 eV lower, or one with no barrier, in 16, where barriers averaged 0.9 eV. Three slower ones hadn't ended, and neither search can find a mechanism that wasn't among its routes.", "In our DFT code, a finer k-mesh moved barriers and reaction energies by under 0.01 eV on average (under 1%), and by 0.17 eV at most.", "Energies are electronic ones, extrapolated to no smearing, with no zero-point, thermal or entropy terms and no spin–orbit coupling. They hold for this slab and coverage, and the slab's size wasn't varied for this case."], "reacting_bonds": {"site_and_mechanism": "at the grafted Si, with the acid's other oxygen binding", "bonds_to_form": ["H119–H114", "Si112–O118"], "bonds_to_break": ["O116–H119", "Si112–H114"]}, "outcome": "One saddle was found on the path.", "values": [{"quantity": "barrier", "definition": "The energy of the saddle less that of the adsorbed complex. The path itself starts 0.39 eV above the latter, and no barrier between those two was calculated.", "eV": {"r²SCAN+rVV10": 1.17, "CCSD(T) on a cluster": 1.54, "HSE06-D3(BJ)": 1.33, "rev-vdW-DF2": 1.23, "RPBE": 1.46, "ωB97M-V on a cluster": 1.47}, "agreement": "The slab's 3 methods with dispersion span 0.16 eV, or 14% of r²SCAN+rVV10's value.", "zero_point_term_to_add_eV": {"r²SCAN+rVV10": -0.06}}, {"quantity": "saddle's energy from the gas", "definition": "The energy of the saddle less that of the reactants apart. It's negative where the saddle lies below the gas's level.", "eV": {"r²SCAN+rVV10": 0.4, "CCSD(T) on a cluster": 0.78, "HSE06-D3(BJ)": 0.58, "rev-vdW-DF2": 0.5, "RPBE": 1.13, "ωB97M-V on a cluster": 0.72}, "agreement": "The slab's 3 methods with dispersion agree on the sign, and span 0.18 eV, or 45% of r²SCAN+rVV10's value. RPBE, without dispersion, has the same sign as r²SCAN+rVV10.", "zero_point_term_to_add_eV": {"r²SCAN+rVV10": -0.02}}, {"quantity": "reverse barrier", "definition": "The energy of the saddle less that of the path's end.", "eV": {"r²SCAN+rVV10": 1.35, "CCSD(T) on a cluster": 1.73, "HSE06-D3(BJ)": 1.4, "rev-vdW-DF2": 1.37, "RPBE": 1.61, "ωB97M-V on a cluster": 1.63}, "agreement": "The slab's 3 methods with dispersion span 0.05 eV, or 4% of r²SCAN+rVV10's value.", "zero_point_term_to_add_eV": {"r²SCAN+rVV10": 0.11}}, {"quantity": "adsorption energy", "definition": "The energy of the adsorbed complex less that of the reactants apart. It's negative where the gas binds, before it reacts. Only places near the reacting sites were searched.", "eV": {"r²SCAN+rVV10": -0.78, "CCSD(T) on a cluster": -0.76, "HSE06-D3(BJ)": -0.76, "rev-vdW-DF2": -0.73, "RPBE": -0.32, "ωB97M-V on a cluster": -0.76}, "agreement": "The slab's 3 methods with dispersion agree on the sign, and span 0.05 eV, or 6% of r²SCAN+rVV10's value. RPBE, without dispersion, has the same sign as r²SCAN+rVV10.", "zero_point_term_to_add_eV": {"r²SCAN+rVV10": 0.04}}, {"quantity": "reaction energy", "definition": "The energy of the products apart less that of the reactants apart. It's negative where the step releases energy. The surface after was relaxed from this path's end, and may not be in its lowest form.", "eV": {"r²SCAN+rVV10": -0.91, "CCSD(T) on a cluster": -0.9, "HSE06-D3(BJ)": -0.78, "rev-vdW-DF2": -0.83, "RPBE": -0.5, "ωB97M-V on a cluster": -0.86}, "agreement": "The slab's 3 methods with dispersion agree on the sign, and span 0.13 eV, or 14% of r²SCAN+rVV10's value. RPBE, without dispersion, has the same sign as r²SCAN+rVV10.", "zero_point_term_to_add_eV": {"r²SCAN+rVV10": -0.18}}, {"quantity": "reaction energy to the lowest product found", "definition": "The same equation's energy, to the lowest product of a separate search over sites and conformers, which a learned potential proposed and DFT relaxed. No path to that product was calculated. This case's series take this value. Its route or site, before it relaxed: at the grafted Si, with the molecule's hydrogen going straight to the H. In it Si112 is bonded to H113, H114, O98 and O116; O116 is bonded to C117 and Si112.", "eV": {"r²SCAN+rVV10": -1.28, "HSE06-D3(BJ)": -1.14, "rev-vdW-DF2": -1.2, "RPBE": -0.76}, "agreement": "The slab's 3 methods with dispersion agree on the sign, and span 0.14 eV, or 11% of r²SCAN+rVV10's value. RPBE, without dispersion, has the same sign as r²SCAN+rVV10."}, {"quantity": "reaction energy before anything leaves", "definition": "The energy of the path's end less that of the reactants apart.", "eV": {"r²SCAN+rVV10": -0.95, "CCSD(T) on a cluster": -0.95, "HSE06-D3(BJ)": -0.83, "rev-vdW-DF2": -0.87, "RPBE": -0.48, "ωB97M-V on a cluster": -0.91}, "agreement": "The slab's 3 methods with dispersion agree on the sign, and span 0.12 eV, or 13% of r²SCAN+rVV10's value. RPBE, without dispersion, has the same sign as r²SCAN+rVV10.", "zero_point_term_to_add_eV": {"r²SCAN+rVV10": -0.12}}, {"quantity": "desorption energy of what leaves", "definition": "The energy of the products apart less that of the path's end. It includes the surface's relaxation afterwards, and no barrier to it was searched for.", "eV": {"r²SCAN+rVV10": 0.04, "CCSD(T) on a cluster": 0.04, "HSE06-D3(BJ)": 0.05, "rev-vdW-DF2": 0.03, "RPBE": -0.02, "ωB97M-V on a cluster": 0.05}, "agreement": "The slab's 3 methods with dispersion agree on the sign, and span 0.02 eV.", "zero_point_term_to_add_eV": {"r²SCAN+rVV10": -0.05}}], "rate_constants": {"about": "log₁₀ of rates in s⁻¹ over one saddle at one site, by harmonic transition-state theory. Each takes its method's energies, and r²SCAN+rVV10's quantum vibrations of the atoms that the zero-point terms cover, with those under 50 cm⁻¹ raised to that. The spread is that of the methods with dispersion. It isn't the whole error, since tunnelling, other paths, anharmonic motion and the other atoms' entropy are left out. None is given where a barrier is too low for the theory, or from a molecule that the method binds by under 3kT. They haven't been checked against measurements, and aren't rates of growth or etching.", "tables": [{"of": "From the gas over the saddle. It's for a free site and an ideal gas at 1 Torr, and holds while adsorbed molecules mostly desorb again. None is given where they would mostly fill the site.", "rates": [{"celsius": 100, "log10_per_second": {"r²SCAN+rVV10": -5.1, "CCSD(T) on a cluster": -10.3, "HSE06-D3(BJ)": -7.6, "rev-vdW-DF2": -6.6, "RPBE": -15.1, "ωB97M-V on a cluster": -9.5}, "spread_in_decades": 5.2}, {"celsius": 200, "log10_per_second": {"r²SCAN+rVV10": -4.1, "CCSD(T) on a cluster": -8.2, "HSE06-D3(BJ)": -6.0, "rev-vdW-DF2": -5.2, "RPBE": -11.9, "ωB97M-V on a cluster": -7.5}, "spread_in_decades": 4.1}, {"celsius": 300, "log10_per_second": {"r²SCAN+rVV10": -3.3, "CCSD(T) on a cluster": -6.7, "HSE06-D3(BJ)": -4.9, "rev-vdW-DF2": -4.3, "RPBE": -9.8, "ωB97M-V on a cluster": -6.2}, "spread_in_decades": 3.4}, {"celsius": 400, "log10_per_second": {"r²SCAN+rVV10": -2.8, "CCSD(T) on a cluster": -5.7, "HSE06-D3(BJ)": -4.2, "rev-vdW-DF2": -3.6, "RPBE": -8.3, "ωB97M-V on a cluster": -5.2}, "spread_in_decades": 2.9}]}, {"of": "From the adsorbed complex over the saddle. The molecule can desorb instead, so this doesn't rank gases by how readily they react.", "rates": [{"celsius": 100, "log10_per_second": {"r²SCAN+rVV10": -3.5, "CCSD(T) on a cluster": -8.5, "HSE06-D3(BJ)": -5.7, "rev-vdW-DF2": -4.3, "RPBE": -7.3, "ωB97M-V on a cluster": -7.5}, "spread_in_decades": 5.0}, {"celsius": 200, "log10_per_second": {"r²SCAN+rVV10": -0.4, "CCSD(T) on a cluster": -4.3, "HSE06-D3(BJ)": -2.1, "rev-vdW-DF2": -1.0, "RPBE": -3.4, "ωB97M-V on a cluster": -3.6}, "spread_in_decades": 3.9}, {"celsius": 300, "log10_per_second": {"r²SCAN+rVV10": 1.6, "CCSD(T) on a cluster": -1.6, "HSE06-D3(BJ)": 0.2, "rev-vdW-DF2": 1.1, "RPBE": -0.9, "ωB97M-V on a cluster": -1.0}, "spread_in_decades": 3.2}, {"celsius": 400, "log10_per_second": {"r²SCAN+rVV10": 3.0, "CCSD(T) on a cluster": 0.3, "HSE06-D3(BJ)": 1.8, "rev-vdW-DF2": 2.6, "RPBE": 0.9, "ωB97M-V on a cluster": 0.8}, "spread_in_decades": 2.7}]}]}, "notes": ["HSE06-D3(BJ)'s exact exchange is on VASP's coarser grid (PRECFOCK = Fast). "], "states": {"about": "All of these are r²SCAN+rVV10's, unless a key names another method. An atom's number is its place in the cell, and a bonded neighbour is any atom within about 1.3 times the sum of the covalent radii, which at a saddle can be a mere contact. Energies count from the surface before the step, with any arriving gas far away. An imaginary wavenumber is from DFT's curvature along a direction that the optimiser's model gave, so its size is roughly a lower limit. Stiff vibrations are the harmonic ones above 1300 cm⁻¹, of the atoms around the reacting bonds alone. A slab's gap and edges are those of the whole thin slab at its k-points, surface states and underside included, so they aren't the material's own. Where a molecule has no bound empty level, its LUMO is a state of its box. The dipole is the whole cell's, and is positive where its positive end is on top. Bader's charges are from VASP's smooth valence density, in basins that critic2 found, and in tests lay up to 0.23 e from those of our DFT code (about 6% of Si's, and 10% of H's). ", "in_order": [{"state": "the surface before the step", "is": "a minimum", "lengths_Å": {"Si112–H114": 1.48}, "stiff_vibrations_per_cm": [2197, 2235, 2248], "bonded_neighbours_Å": {"Si112": "H114 1.48, H115 1.48, H113 1.49, O98 1.63", "H114": "Si112 1.48"}, "bader_charges_e": {"Si112": 2.78, "H114": -0.64}, "gap_eV": {"r²SCAN+rVV10": 6.59, "HSE06-D3(BJ)": 7.51}, "band_edges_from_the_vacuum_eV": {"r²SCAN+rVV10": {"highest_filled": -8.12, "lowest_empty": -1.52}, "HSE06-D3(BJ)": {"highest_filled": -8.85, "lowest_empty": -1.34}}, "dipole_e_Å": 0.0}, {"state": "the arriving gas", "is": "a molecule of CH₂O₂", "lengths_Å": {"O116–H119": 0.97}, "stiff_vibrations_per_cm": [1392, 1813, 3029, 3675], "bonded_neighbours_Å": {"O116": "H119 0.97, C117 1.34", "O118": "C117 1.20", "H119": "O116 0.97"}, "bader_charges_e": {"O116": -1.19, "O118": -1.2, "H119": 0.64}, "homo_lumo_gap_eV": {"r²SCAN+rVV10": 6.05, "HSE06-D3(BJ)": 7.46}}, {"state": "the adsorbed complex", "is": "a minimum off the path, the lowest that was found with the gas whole, which may lie at another site", "energy_eV": -0.78, "lengths_Å": {"O116–H119": 1.0, "H119–O105": 1.67, "O118–H109": 1.69}, "stiff_vibrations_per_cm": [1384, 1428, 1740, 2214, 2232, 2242, 3033, 3136], "bonded_neighbours_Å": {"O105": "H102 0.97, Si81 1.64", "H109": "O106 0.98", "O116": "H119 1.00, C117 1.31", "O118": "C117 1.22", "H119": "O116 1.00"}, "bader_charges_e": {"O105": -1.48, "H109": 0.7, "O116": -1.24, "O118": -1.23, "H119": 0.69, "sum over the atoms from the gas": -0.01}, "gap_eV": {"r²SCAN+rVV10": 6.05, "HSE06-D3(BJ)": 7.31}, "dipole_e_Å": 0.14}, {"state": "the path's start", "is": "a minimum", "energy_eV": -0.38, "lengths_Å": {"H119–H114": 2.85, "Si112–O118": 3.01, "O116–H119": 0.98, "Si112–H114": 1.48}}, {"state": "the saddle", "is": "a saddle", "energy_eV": 0.4, "lengths_Å": {"H119–H114": 1.03, "Si112–O118": 1.83, "O116–H119": 1.18, "Si112–H114": 1.65}, "angles_deg": {"O116–H119–H114": 164, "Si112–H114–H119": 115, "H114–Si112–O118": 86}, "imaginary_wavenumber_per_cm": 725, "bonded_neighbours_Å": {"Si112": "H115 1.47, H113 1.50, H114 1.65, O98 1.67, O118 1.83", "H114": "Si112 1.65", "O116": "H119 1.18, C117 1.26", "O118": "C117 1.27, Si112 1.83", "H119": "O116 1.18"}, "bader_charges_e": {"Si112": 2.89, "H114": -0.55, "O116": -1.16, "O118": -1.34, "H119": 0.49}, "gap_eV": {"r²SCAN+rVV10": 4.86, "HSE06-D3(BJ)": 5.96}, "dipole_e_Å": 0.1}, {"state": "the path's end", "is": "a minimum", "energy_eV": -0.95, "lengths_Å": {"H119–H114": 0.75, "Si112–O118": 1.67, "O116–H119": 2.99, "Si112–H114": 3.23}, "stiff_vibrations_per_cm": [1408, 1757, 2266, 2284, 3065, 4361], "bonded_neighbours_Å": {"Si112": "H113 1.47, H115 1.47, O98 1.62, O118 1.67", "H114": "H119 0.75", "O116": "C117 1.20", "O118": "C117 1.34, Si112 1.67", "H119": "H114 0.75"}, "bader_charges_e": {"Si112": 2.93, "H114": -0.01, "O116": -1.21, "O118": -1.4, "H119": 0.02}, "gap_eV": {"r²SCAN+rVV10": 5.83, "HSE06-D3(BJ)": 7.08}, "dipole_e_Å": 0.08}, {"state": "the surface after the step", "is": "a minimum", "lengths_Å": {"Si112–O118": 1.67}, "stiff_vibrations_per_cm": [1408, 1758, 2265, 2280, 3065], "bonded_neighbours_Å": {"Si112": "H113 1.47, H115 1.47, O98 1.62, O118 1.67", "O116": "C117 1.20", "O118": "C117 1.34, Si112 1.67"}, "bader_charges_e": {"Si112": 2.93, "O116": -1.2, "O118": -1.4}, "gap_eV": {"r²SCAN+rVV10": 5.85, "HSE06-D3(BJ)": 7.1}, "band_edges_from_the_vacuum_eV": {"r²SCAN+rVV10": {"highest_filled": -7.46, "lowest_empty": -1.61}, "HSE06-D3(BJ)": {"highest_filled": -8.38, "lowest_empty": -1.28}}, "dipole_e_Å": 0.06}, {"state": "the leaving gas", "is": "a molecule of H₂", "lengths_Å": {"H119–H114": 0.74}, "stiff_vibrations_per_cm": [4376], "bonded_neighbours_Å": {"H114": "H119 0.74", "H119": "H114 0.74"}, "bader_charges_e": {"H114": 0.03, "H119": -0.03}, "homo_lumo_gap_eV": {"r²SCAN+rVV10": 10.86, "HSE06-D3(BJ)": 11.46}}]}, "structures": {"about": "Positions in Å of the reacting groups and the atoms that hold them, with the vacuum along +z. The slab is periodic in its plane, so two bonded atoms may be printed a cell apart. The minima and saddles are r²SCAN+rVV10's.", "the path's start": "O98 1.25 11.26 13.82; Si112 0.48 11.11 15.27; H113 -0.45 12.26 15.39; H114 1.48 11.21 16.35; H115 -0.30 9.86 15.35; O116 4.11 9.77 16.08; C117 3.22 8.79 15.99; O118 2.32 8.73 15.19; H119 4.00 10.38 15.33; H120 3.41 8.03 16.77", "the saddle": "O98 1.32 11.30 13.84; Si112 1.97 11.43 15.37; H113 2.40 12.86 15.17; H114 3.10 11.54 16.58; H115 0.85 11.33 16.31; O116 4.26 9.69 16.57; C117 3.44 9.10 15.82; O118 2.48 9.68 15.23; H119 3.76 10.75 16.63; H120 3.54 8.02 15.67", "the path's end": "O98 1.37 11.18 13.88; Si112 1.68 10.91 15.44; H113 2.48 12.01 16.00; H114 1.95 10.35 18.62; H115 0.39 10.75 16.15; O116 4.55 9.86 16.26; C117 3.65 9.09 16.04; O118 2.42 9.42 15.61; H119 2.68 10.48 18.51; H120 3.73 8.01 16.17"}, "run_times": ["search for the lowest product with the learned potential PET-MAD and D3(BJ), 2 runs (120 to 137 atoms): 540 to 790 s each on 16 vCPUs (AMD EPYC, Intel Xeon).", "first guesses at the step's saddles with the learned potential PET-MAD and D3(BJ), 2 runs (120 to 137 atoms): 447 to 559 s each on 16 vCPUs (AMD EPYC).", "relaxations with a learned potential, and not DFT, 3 runs (115 to 120 atoms): 17 to 46 s each on one shared H100.", "checks of the proposed structures with the learned potential PET-MAD and D3(BJ), 3 runs (120 to 137 atoms): 45 to 208 s each on 8 vCPUs (AMD EPYC).", "search for the step's paths with the learned potential PET-MAD and D3(BJ) (120 atoms): 5,140 s on 16 vCPUs (AMD EPYC).", "searches for saddles and their ends with a learned potential, and not DFT, 3 runs (120 atoms): 51 to 146 s each on one shared H100.", "single points of a molecule or a capped cluster in HSE06-D3(BJ), ωB97M-V, r²SCAN+rVV10, in a triple-zeta basis, in PySCF, 7 runs (2 to 11 atoms): 7 to 81 s each on 8 vCPUs (AMD EPYC, Intel Xeon).", "CCSD(T) of a molecule or a capped cluster in a triple-zeta basis, with MP2 in a quadruple-zeta one, in PySCF, 7 runs (2 to 11 atoms): 3 to 87 s each on 8 vCPUs (AMD EPYC, Intel Xeon)."]}